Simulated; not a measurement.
{"formula": "PdS2", "space_group": "Pbca", "property": "the band gap in the modified Becke–Johnson potential, a semilocal stand-in for a hybrid", "method": {"name": "the mBJ potential, starting from the crystal as relaxed in r²SCAN+rVV10", "program": "VASP 6.6.1", "run_in": "mBJ", "in_general": "Tran and Blaha's potential (2009) is made for gaps. It is self-consistent on the ground state's structure and magnetic order, without spin–orbit coupling. In our tests against measured gaps, it erred by 0.2 eV without bias for 29 common s–p semiconductors, where r²SCAN was 0.55 too low. mBJ averaged 0.7 too low for wide-gap insulators, 0.4 for empty d shells and 1.3 for copper(I). Open d shells can be far off. VASP gives the potential and its levels, and our own scripts find the band edges.", "caveats": ["The authors of mBJ fitted its two parameters to the measured band gaps of 23 solids, and this crystal may have been among them."]}, "structure": {"cell": {"a": 5.479, "b": 5.562, "c": 7.512}, "sites": [["Pd", "4a", 0, 0, 0], ["S", "8c", 0.1049, 0.1104, 0.4175]], "relaxed_in": "r²SCAN+rVV10", "starting_structure": "a measured one from the Crystallography Open Database"}, "values": {"band_gap_in_mBJ_in_eV": 0.3, "excess_of_the_least_direct_gap_over_the_band_gap_in_mBJ_in_eV": 0.82}, "notes_on_the_results": {"notes": ["Band gap in mBJ, by VASP, on the structure that r²SCAN+rVV10 gave: 0.30 eV, indirect, from Γ to a point near k = (0.4, 0.46, 0). The least direct gap is 1.12 eV, at a point near k = (0.2, 0, 0). Here k is in the reciprocal axes of the conventional cell.", "The potential's strength c, which follows from the cell's mean of |∇ρ|/ρ, is 1.28. Becke and Johnson's own potential has c = 1.", "Band gap in r²SCAN+rVV10 itself, by our DFT code in the ground state: 0.07 eV, indirect, from Γ to a point near k = (0.4, 0.46, 0)."]}, "run_times": {"this_calculation": ["VASP, mBJ ground state and band-edge search (12 atoms, 90 k-points): 5.6 min on 16 vCPUs (AMD EPYC)."]}}